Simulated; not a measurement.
{"series": "Core levels after adsorption of the compounds MCl3 on TiN(111), with a full layer of NH in the places of the next N", "what_changes": "the central atom M", "about": "These values are gathered from the members' own records, and the series may have further members that aren't given here. A pair of members is compared in the methods that have both. The methods disagree on it if two put it in opposite orders, each by more than any stated margin, and it's otherwise too close to tell if one is within that margin. Signs are counted likewise. A percentage is null where the mean size is within the margin. Agreement between methods doesn't show that they're right.", "quantities": [{"quantity": "shift of the named atom's line from the free molecule's, in eV", "methods_and_checks": ["Plane-wave PAW DFT in VASP 6.6.1, as the difference of total energies with and without a core hole, corrected on a surface for the hole's periodic images. Each functional takes the same structure, which r²SCAN+rVV10 in our DFT code relaxed, mostly from a learned potential's proposal. Each element's binding energies are tied to one measured line, so the functionals' agreement on their size shows little, and it's their changes between members that test them. The runs have a frozen core, and on our test molecules r²SCAN's 2p shifts of Al, Si, P and S were on average 6 to 7% larger than all-electron PySCF's, by up to 0.6 eV, and some metals' were off by as large a share or more. A small shift whose initial- and final-state parts nearly cancel can be off by a larger one. A member with unlike atoms of an element gives the sort that its note names. Unless the quantity names an element, that atom can be of another element from one member to the next, as the one that binds comes first. Outside metals each face has its own zero, its vacuum level, so a change of binding energy between faces includes that of their potentials, and spectra wouldn't show it as it stands. Members can differ in their site and coverage, and their own records have the known errors."], "members": [{"member": "BCl3", "note": "1s of B in BCl3, bonded to 3 Cl, and to N of the surface; counted from free BCl3's B bonded to 3 Cl; its own record has a doubt; its sort is unchecked against measurements", "r²SCAN": -5.06, "RPBE": -5.01, "PBEsol": -4.93}, {"member": "AlCl3", "note": "2p3/2 of Al in AlCl3, bonded to 3 Cl, and to N of the surface; counted from free AlCl3's Al bonded to 3 Cl; its sort is unchecked against measurements", "r²SCAN": -5.62, "RPBE": -5.6, "PBEsol": -5.56}], "agreement": {"margin": 0.1, "all methods": {"on_each_member's_sign": {"agree": 2, "disagree": 0}, "on_each_pair's_order": {"agree": 1, "disagree": 0}}, "RPBE against r²SCAN": {"on_each_member's_sign": {"agree": 2, "disagree": 0}, "on_each_pair's_order": {"agree": 1, "disagree": 0}, "mean_difference": 0.035, "mean_absolute_difference_as_percent_of_the_mean_size": 0.7, "mean_absolute_difference_in_changes_between_members_as_percent_of_their_mean_size": 5.4}, "PBEsol against r²SCAN": {"on_each_member's_sign": {"agree": 2, "disagree": 0}, "on_each_pair's_order": {"agree": 1, "disagree": 0}, "mean_difference": 0.095, "mean_absolute_difference_as_percent_of_the_mean_size": 1.8, "mean_absolute_difference_in_changes_between_members_as_percent_of_their_mean_size": 12.5}}}, {"quantity": "Cl 2p3/2 binding energy from the Fermi level, in eV", "methods_and_checks": ["Plane-wave PAW DFT in VASP 6.6.1, as the difference of total energies with and without a core hole, corrected on a surface for the hole's periodic images. Each functional takes the same structure, which r²SCAN+rVV10 in our DFT code relaxed, mostly from a learned potential's proposal. Each element's binding energies are tied to one measured line, so the functionals' agreement on their size shows little, and it's their changes between members that test them. The runs have a frozen core, and on our test molecules r²SCAN's 2p shifts of Al, Si, P and S were on average 6 to 7% larger than all-electron PySCF's, by up to 0.6 eV, and some metals' were off by as large a share or more. A small shift whose initial- and final-state parts nearly cancel can be off by a larger one. A member with unlike atoms of an element gives the sort that its note names. Unless the quantity names an element, that atom can be of another element from one member to the next, as the one that binds comes first. Outside metals each face has its own zero, its vacuum level, so a change of binding energy between faces includes that of their potentials, and spectra wouldn't show it as it stands. Members can differ in their site and coverage, and their own records have the known errors."], "members": [{"member": "BCl3", "note": "2p3/2 of Cl in BCl3, bonded to B; its own record has a doubt; its sort is unchecked against measurements", "r²SCAN": 199.11, "RPBE": 199.07, "PBEsol": 199.11}, {"member": "AlCl3", "note": "2p3/2 of Cl in AlCl3, bonded to Al; its sort is unchecked against measurements", "r²SCAN": 199.19, "RPBE": 199.13, "PBEsol": 199.16}], "agreement": {"margin": 0.1, "all methods": {"on_each_member's_sign": {"agree": 2, "disagree": 0}, "on_each_pair's_order": {"agree": 0, "disagree": 0, "too_close_to_tell": 1}}, "RPBE against r²SCAN": {"on_each_member's_sign": {"agree": 2, "disagree": 0}, "on_each_pair's_order": {"agree": 0, "disagree": 0, "too_close_to_tell": 1}, "mean_difference": -0.05, "mean_absolute_difference_as_percent_of_the_mean_size": 0.0, "mean_absolute_difference_in_changes_between_members_as_percent_of_their_mean_size": null}, "PBEsol against r²SCAN": {"on_each_member's_sign": {"agree": 2, "disagree": 0}, "on_each_pair's_order": {"agree": 0, "disagree": 0, "too_close_to_tell": 1}, "mean_difference": -0.015, "mean_absolute_difference_as_percent_of_the_mean_size": 0.0, "mean_absolute_difference_in_changes_between_members_as_percent_of_their_mean_size": null}}}, {"quantity": "shift from the substrate's own line, of a surface atom that the species has changed, in eV", "methods_and_checks": ["Plane-wave PAW DFT in VASP 6.6.1, as the difference of total energies with and without a core hole, corrected on a surface for the hole's periodic images. Each functional takes the same structure, which r²SCAN+rVV10 in our DFT code relaxed, mostly from a learned potential's proposal. Each element's binding energies are tied to one measured line, so the functionals' agreement on their size shows little, and it's their changes between members that test them. The runs have a frozen core, and on our test molecules r²SCAN's 2p shifts of Al, Si, P and S were on average 6 to 7% larger than all-electron PySCF's, by up to 0.6 eV, and some metals' were off by as large a share or more. A small shift whose initial- and final-state parts nearly cancel can be off by a larger one. A member with unlike atoms of an element gives the sort that its note names. Unless the quantity names an element, that atom can be of another element from one member to the next, as the one that binds comes first. Outside metals each face has its own zero, its vacuum level, so a change of binding energy between faces includes that of their potentials, and spectra wouldn't show it as it stands. Members can differ in their site and coverage, and their own records have the known errors."], "members": [{"member": "BCl3", "note": "1s of surface N bonded to H and 3 Ti, and to B of the species; its own record has a doubt; its sort is unchecked against measurements", "r²SCAN": 0.3, "RPBE": 0.22, "PBEsol": 0.16}, {"member": "AlCl3", "note": "1s of surface N bonded to 3 Ti, and to Al of the species; its sort is unchecked against measurements", "r²SCAN": -1.2, "RPBE": -1.22, "PBEsol": -1.22}], "agreement": {"margin": 0.1, "all methods": {"on_each_member's_sign": {"agree": 2, "disagree": 0}, "on_each_pair's_order": {"agree": 1, "disagree": 0}}, "RPBE against r²SCAN": {"on_each_member's_sign": {"agree": 2, "disagree": 0}, "on_each_pair's_order": {"agree": 1, "disagree": 0}, "mean_difference": -0.05, "mean_absolute_difference_as_percent_of_the_mean_size": 6.7, "mean_absolute_difference_in_changes_between_members_as_percent_of_their_mean_size": 4.0}, "PBEsol against r²SCAN": {"on_each_member's_sign": {"agree": 2, "disagree": 0}, "on_each_pair's_order": {"agree": 1, "disagree": 0}, "mean_difference": -0.08, "mean_absolute_difference_as_percent_of_the_mean_size": 10.7, "mean_absolute_difference_in_changes_between_members_as_percent_of_their_mean_size": 8.0}}}]}